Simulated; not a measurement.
{"formula": "Ra2AmSbO6", "space_group": "R-3m", "property": "relaxed structure and formation energy", "method": {"name": "r²SCAN", "program": "dft", "known_error": "On compounds of Pa to Cm in our tests, with or without rVV10, it missed over 50 measured formation enthalpies by 0.07 to 0.08 eV per atom and 147 volumes by 2.2% on average."}, "notes": ["DFT took every step of the relaxation. No distortion of lower symmetry was looked for, except any that an order of spins or orbitals brings, so the crystal may be unstable against one.", "The values with spin–orbit coupling rest on a further run, with no atom moved and the spins started along c. All the others leave it out. With Pa to Cm we haven't tested the coupling's effect on the formation energy against measurement, and it can differ much between functionals and between programs.", "The hull is built from a list of measured and predicted phases of these elements, in the same method. Most of those were relaxed by a learned potential and then loosely by DFT, which in a few left the potential's cell as it was.", "In our tests the cohesive energies of Th to Cm missed by up to 1 eV per atom.", "The density takes Am's mass number as 243.", "Nearly all the compounds of Am and Ra from which the hull is built are copies of like elements' compounds, so a missing competing phase is likelier than usual.", "A partly filled 5f shell has several states in r²SCAN, and a calculation can end in one that is up to 0.1 eV per atom above the lowest, with another gap and another ranking of the magnetic orders. In our tests against measurement, r²SCAN bound trivalent americium too weakly, by about 0.8 eV for each Am atom, and tetravalent by 0.4. So it can make americium divalent where it really isn't.", "The moments on americium are the spins alone, without the orbital moment. In trivalent americium, the usual kind, the orbital moment cancels the spin, so americium may really have no moment.", "Radium and americium have no stable isotopes, so this crystal is radioactive.", "Its two gaps alone don't show whether spin–orbit coupling has inverted the bands.", "With spin–orbit coupling a gap in r²SCAN is usually too narrow, unless the bands are inverted, so it needn't be nearer the real one than the gap without.", "r²SCAN can choose the wrong magnetic order, or give one to a crystal that really has none."], "caution": "Some of these results are doubtful; see the notes after them.", "values": {"formation_energy_eV_per_atom": -2.68, "energy_above_hull_meV_per_atom": 0, "cohesive_energy_eV_per_atom": 5.16, "band_gap_eV": 0.21, "gap_is_direct": false, "least_direct_gap_eV": 0.29, "density_g_per_cm3": 9.36, "volume_Å3_per_atom": 16.2, "magnetic_order": "ferromagnetic", "kind_of_order_is_decided_in_this_method": false, "net_moment_μB_per_formula_unit": 6.0, "formation_energy_with_spin_orbit_eV_per_atom": -2.691, "band_gap_with_spin_orbit_eV": 0.1, "dimensions_of_bonding": 3, "is_polar": false, "nearest_neighbours_Å": {"Sb–O": 2.01, "Am–O": 2.32, "Ra–O": 3.05}, "neighbours": {"Ra": "12 O (3 at 3.05 and 9 at 3.07 Å) [RaO₁₂ cuboctahedron]", "Am": "6 O at 2.32 Å [AmO₆ octahedron]", "Sb": "6 O at 2.01 Å [SbO₆ octahedron]", "O": "1 Sb at 2.01 Å, 1 Am at 2.32 Å and 4 Ra (1 at 3.05 and 3 at 3.07 Å)"}, "shortest_distances_of_other_pairs_Å": {"Ra–Sb": 3.73, "Ra–Am": 3.73}, "lowest_mixture_of_other_formulas": [{"formula": "Ra8Am3Sb4O24", "space_group": "I4/mmm", "share_of_atoms": 0.516, "formation_energy_eV_per_atom": -2.587, "structure_is_by_analogy": true}, {"formula": "RaAmO3", "space_group": "R-3c", "share_of_atoms": 0.235, "formation_energy_eV_per_atom": -3.024, "structure_is_by_analogy": true}, {"formula": "Ra2Sb2O5", "space_group": "Pnma", "share_of_atoms": 0.212, "formation_energy_eV_per_atom": -2.199, "structure_is_by_analogy": true}, {"formula": "Am9O16", "space_group": "P-1", "share_of_atoms": 0.037, "formation_energy_eV_per_atom": -3.191, "structure_is_by_analogy": true}], "energy_above_that_mixture_meV_per_atom": -50}, "structure": {"cell": {"a": 6.132, "c": 14.922}, "sites": [["Ra", "6c", 0, 0, 0.2503], ["Am", "3a", 0, 0, 0], ["Sb", "3b", 0, 0, 0.5], ["O", "18h", 0.1543, 0.8457, 0.5775]], "relaxed_in": "r²SCAN", "before_relaxation": {"source": "a guess, made by putting other elements into another crystal's structure, with its cell estimated from like compounds, by learned potentials and a fit to DFT's volumes", "space_group": "R-3", "cell": {"a": 6.153, "c": 14.969}, "sites": [["Ra", "6c", 0, 0, 0.2509], ["Am", "3a", 0, 0, 0], ["Sb", "3b", 0, 0, 0.5], ["O", "18f", 0.0255, 0.4736, 0.2446]]}}, "notes_on_the_results": {"notes": ["The crystal's structure is within 0.1 Å of space group Fm-3m.", "The crystal's relaxation began in space group R-3 with 10 atoms in the primitive cell, and ended within 0.03 Å of the higher symmetry of space group R-3m.", "Through its 12 O, Ra shares faces with 6 Ra, 4 Am and 4 Sb, and corners with 12 Ra. Through its 6 O, Am shares faces with 8 Ra, and corners with 6 Sb. Through its 6 O, Sb shares faces with 8 Ra, and corners with 6 Am.", "The formation energy is relative to bcc Ra, distorted double hcp Am (antiferromagnetic in r²SCAN, unlike the real metal), rhombohedral Sb and O₂ molecules.", "No other structure of this formula was found to lie lower.", "The magnetic order is undecided, since the lowest states are too close to rank with confidence.", "The gap depends on the order: in r²SCAN and on the same k-points, another state, with opposed spins and no net moment, has a gap that is 0.23 eV wider.", "The band gap is indirect, from the zone-boundary point k = (0.5, 0, 0.5) to the zone-boundary point k = (0, 0, 1.5). Both edges of the gap belong to the majority spin. The least direct gap within one spin lies at the zone-boundary point k = (0, 0, 1.5). r²SCAN puts the filled 5f levels of americium too high and the empty ones too low, so the real gap may be much wider than r²SCAN's, as it was by 1.5 to 2 eV in our tests of three dioxides. Here k is in the reciprocal axes of the conventional cell."]}, "run_times": {"relaxation_and_ground_state": ["r²SCAN single point, 4 runs (10 atoms, spin-polarised): from 35 s (5×5×5 k-mesh, light settings) to 58 s (6×6×6 k-mesh) on 4 vCPUs (Intel Xeon), summing to 2.9 min.", "r²SCAN single point, 4 runs (spin-polarised, light settings): from 15 s (20 atoms, 64 k-points) to 1.9 min (40 atoms, 32 k-points) on 16 vCPUs (Intel Xeon), summing to 3.7 min.", "r²SCAN relaxation, 8 runs (spin-polarised): from 15 s (10 atoms, 6×6×6 k-mesh, 2 steps) to 29 min (40 atoms, 32 k-points, 31 steps) on 16 vCPUs, summing to 60 min.", "r²SCAN single point with band energies, 3 runs (10 atoms, 8×8×8 k-mesh, spin-polarised): from 33 s (bands at 15 k-points) to 51 s (bands at 145 k-points) on 16 vCPUs (Intel Xeon), summing to 2.1 min.", "r²SCAN single point with band energies (10 atoms, 4×4×4 k-mesh, bands at 15 k-points, spin-polarised): 65 s on 4 vCPUs (Intel Xeon).", "r²SCAN+SOC single point with band energies, 2 runs (10 atoms, 4×4×4 k-mesh): 32 s (bands at 15 k-points) and 1.9 min (with a search for the band edges over many further k-points) on 16 vCPUs (Intel Xeon).", "Together these used 18 vCPU-hours."]}}